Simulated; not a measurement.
{"formula": "LiBaB9O15", "space_group": "R-3c", "property": "relaxed structure and ground state", "method": {"name": "LAK", "program": "VASP 6.6.1", "in_general": "The crystal is relaxed with density functional theory in VASP, a plane-wave PAW code, using LAK, a meta-GGA functional, with spin. DFT starts from a learned potential's guess (PET-MAD or PET-OMat) where that lies near the starting structure, and from the starting structure too where the guess goes far. A few collinear magnetic orders are tried wherever a moment survives, and the relaxation keeps the starting symmetry unless such an order lowers it. All this is at 0 K, for perfectly ordered crystals, without zero-point energy, spin–orbit coupling, a Hubbard U or long-range dispersion forces. VASP gives the energies, forces and stresses, and our own optimiser moves the atoms and the cell, with the stress corrected for the finite cutoff."}, "values": {"volume_Å3_per_atom": 11.52, "density_g_per_cm3": 2.67, "formation_energy_eV_per_atom": -2.675, "band_gap_eV": 5.81, "least_direct_gap_eV": 5.81, "magnetic_order": "none"}, "structure": {"cell": {"a": 11.066, "c": 16.954}, "sites": [["Li", "6a", 0, 0, 0.25], ["Ba", "6b", 0, 0, 0], ["B", "18e", 0.4282, 0, 0.25], ["B", "36f", 0.0657, 0.2672, 0.1885], ["O", "18e", 0.171, 0, 0.25], ["O", "36f", 0.0175, 0.271, 0.9732], ["O", "36f", 0.1064, 0.5545, 0.7935]], "relaxed_in": "LAK", "starting_structure": "a measured one from the Crystallography Open Database", "before_relaxation": {"space_group": "R-3c", "cell": {"a": 10.964, "c": 17.033}, "sites": [["Li", "6a", 0, 0, 0.25], ["Ba", "6b", 0, 0, 0], ["B", "18e", 0.4306, 0, 0.25], ["B", "36f", 0.0646, 0.268, 0.1887], ["O", "18e", 0.1716, 0, 0.25], ["O", "36f", 0.016, 0.2688, 0.9725], ["O", "36f", 0.1067, 0.5514, 0.7933]]}}, "measured": ["The calculation began from the structure of COD 4336051 (Wu et al., Inorganic Chemistry, 2013, doi:10.1021/ic4015465)."], "notes_on_the_results": {"notes": ["Relaxed LiBaB₉O₁₅: space group R-3c, 52 atoms in the primitive cell, 11.52 Å³ per atom, 2.67 g/cm³", "Neighbours: Li has 3 O at 1.89 Å [LiO₃ trigonal plane]. Ba has 12 O (6 at 2.94 and 6 at 3.06 Å). B1 has 4 O (2 at 1.46 and 2 at 1.48 Å). B2 has 3 O (2 at 1.35 and 1 at 1.41 Å). O1 has 2 B at 1.41 Å (120° apart) and 1 Li at 1.89 Å. O2 and O3 have 2 B at 1.35 to 1.48 Å (119 to 122° apart) and 1 Ba at 2.94 to 3.06 Å.", "Formation energy: −2.675 eV per atom, from bcc Li (space group Im-3m), bcc Ba (space group Im-3m), α-rhombohedral B (space group R-3m) and O₂ molecules.", "Magnetism: no moments survive from a start with parallel spins.", "Band gap (LAK): 5.81 eV, direct, at Γ."]}, "run_times": {"this_calculation": ["The learned potential PET-MAD, first guess at the structure, which DFT may not use (52 atoms): 15 s on 4 vCPUs (AMD EPYC).", "VASP, LAK single point, 2 runs (52 atoms): 8.6 min (3×3×3 k-mesh, spin-polarised, light settings) and 9.6 min (50 k-points) on 16 vCPUs (AMD EPYC).", "The learned potential PET-OMat, finite-difference Hessian to precondition DFT's relaxation (52 atoms): 12 s on 4 vCPUs (AMD EPYC).", "VASP, LAK relaxation (52 atoms, 3×3×3 k-mesh, 3 steps): 9.9 min on 16 vCPUs (Intel Xeon).", "VASP, LAK single point with band energies (52 atoms, 3×3×3 k-mesh, bands at 30 k-points): 23 min on 16 vCPUs (AMD EPYC).", "Together these used 14 vCPU-hours."]}}